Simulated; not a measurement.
{"series": "Ir adatoms on graphene, under strain", "what_changes": "the biaxial strain", "about": "These values are gathered from the members' own records, and the series may have further members that aren't given here. A pair of members is compared in the methods that have both. The methods disagree on it if two put it in opposite orders, each by more than any stated margin, and it's otherwise too close to tell if one is within that margin. Signs are counted likewise. A percentage is null where the mean size is within the margin. Agreement between methods doesn't show that they're right.", "quantities": [{"quantity": "barrier for hopping, in the easiest direction, in eV", "methods_and_checks": ["Plane-wave PAW in the DFT code. Sites and paths were searched on a learned potential that was corrected to each member's first method, and were converged in every semilocal one, while any hybrid's values are single points. A barrier for hopping is the highest saddle on the lowest route that was found from the adatom's lowest site to a copy of it, less that site's energy. On flat faces, mostly of metals, r²SCAN+rVV10's barriers have a median error of 26% against 87 measurements, which misses our mark of 20%. Only 9 of them weren't on metals."], "members": [{"member": "no strain", "r²SCAN+rVV10": 0.09, "rev-vdW-DF2": 0.037, "PBEsol": 0.061}, {"member": "1.5% of biaxial tension", "r²SCAN+rVV10": 0.072, "rev-vdW-DF2": 0.015, "PBEsol": 0.119}, {"member": "3% of biaxial tension", "r²SCAN+rVV10": 0.058, "rev-vdW-DF2": 0.001, "PBEsol": 0.177}], "agreement": {"margin": 0.02, "all methods": {"on_each_member's_sign": {"agree": 1, "disagree": 0, "too_close_to_tell": 2}, "on_each_pair's_order": {"agree": 0, "disagree": 2, "too_close_to_tell": 1}}, "rev-vdW-DF2 against r²SCAN+rVV10": {"on_each_member's_sign": {"agree": 1, "disagree": 0, "too_close_to_tell": 2}, "on_each_pair's_order": {"agree": 1, "disagree": 0, "too_close_to_tell": 2}, "mean_difference": -0.0557, "mean_absolute_difference_as_percent_of_the_mean_size": 75.9, "mean_absolute_difference_in_changes_between_members_as_percent_of_their_mean_size": 12.5}, "PBEsol against r²SCAN+rVV10": {"on_each_member's_sign": {"agree": 3, "disagree": 0}, "on_each_pair's_order": {"agree": 0, "disagree": 1, "too_close_to_tell": 2}, "mean_difference": 0.0457, "mean_absolute_difference_as_percent_of_the_mean_size": 88.6, "mean_absolute_difference_in_changes_between_members_as_percent_of_their_mean_size": 462.5}}}, {"quantity": "adsorption energy, in eV", "methods_and_checks": ["Plane-wave PAW in the DFT code. Sites and paths were searched on a learned potential that was corrected to each member's first method, and were converged in every semilocal one, while any hybrid's values are single points. An adsorption energy is from the clean slab and the free atom, and is negative where the atom binds. Against 26 measured adsorption energies of metal atoms, nearly all on metals, r²SCAN+rVV10's median error is 26% (0.53 eV; always guessing the measured median gives 15%), and it binds too strongly in 21. That misses our mark of 10%."], "members": [{"member": "no strain", "r²SCAN+rVV10": -1.177, "rev-vdW-DF2": -1.52, "PBEsol": -1.88}, {"member": "1.5% of biaxial tension", "r²SCAN+rVV10": -1.298, "rev-vdW-DF2": -1.635, "PBEsol": -2.071}, {"member": "3% of biaxial tension", "r²SCAN+rVV10": -1.442, "rev-vdW-DF2": -1.773, "PBEsol": -2.281}], "agreement": {"margin": 0.02, "all methods": {"on_each_member's_sign": {"agree": 3, "disagree": 0}, "on_each_pair's_order": {"agree": 3, "disagree": 0}}, "rev-vdW-DF2 against r²SCAN+rVV10": {"on_each_member's_sign": {"agree": 3, "disagree": 0}, "on_each_pair's_order": {"agree": 3, "disagree": 0}, "mean_difference": -0.337, "mean_absolute_difference_as_percent_of_the_mean_size": 25.8, "mean_absolute_difference_in_changes_between_members_as_percent_of_their_mean_size": 4.5}, "PBEsol against r²SCAN+rVV10": {"on_each_member's_sign": {"agree": 3, "disagree": 0}, "on_each_pair's_order": {"agree": 3, "disagree": 0}, "mean_difference": -0.772, "mean_absolute_difference_as_percent_of_the_mean_size": 59.1, "mean_absolute_difference_in_changes_between_members_as_percent_of_their_mean_size": 51.3}}}]}